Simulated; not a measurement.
{"formula": "Ba3FeS5", "space_group": "Pnma", "property": "electric field gradients and quadrupole couplings", "method": {"name": "r²SCAN+rVV10", "program": "dft", "known_error": "In our tests on 74 crystals, none a known magnet or with a U, 83 quadrupole couplings lay typically 10% from the measured ones, but small ones can be far off, and in four salts with nearly degenerate d orbitals Fe's Mössbauer splittings were mostly 1.6 to 3 times too large."}, "notes": ["The gradients are for atoms at rest. Vzz is the tensor's principal value of largest size. A coupling is the size of eQVzz/h, for the isotope's tabulated quadrupole moment Q (Stone, IAEA, INDC(NDS)-0833, 2021). A site's number counts its element's sites in the structure's order.", "The gradients are those of the magnetic state, whose order, uneven filling of the orbitals or slight distortion can give a site a gradient or an asymmetry that the structure's symmetry forbids. Where it makes a site's atoms differ, the largest is given. An NQR line leaves out the hyperfine field of that order, which would split it.", "The remaining notes are on the crystal's structure and ground state.", "Without a U, r²SCAN+rVV10 can turn an insulating sulfide or selenide with moments into a metal, as r²SCAN did GaV₄S₈ in our tests, though most such metals had no gap in HSE06 either.", "r²SCAN+rVV10 can give a metal moments that are too large, or that the real one lacks, and can choose the wrong order."], "caution": "Some of these results are doubtful; see the notes after them.", "structure": {"cell": {"a": 11.798, "b": 9.639, "c": 8.462}, "sites": [["Ba", "4c", 0.0205, 0.25, 0.0981], ["Ba", "8d", 0.1797, 0.0177, 0.5838], ["Fe", "4c", 0.4056, 0.25, 0.8082], ["S", "4c", 0.2229, 0.25, 0.8599], ["S", "4c", 0.2597, 0.25, 0.3216], ["S", "4c", 0.5019, 0.25, 0.0272], ["S", "8d", 0.0538, 0.5543, 0.1907]], "relaxed_in": "r²SCAN+rVV10", "starting_structure": "a calculated one from the Materials Project"}, "values": {"sites": {"Ba1": {"Vzz_1e21_V_per_m2": 2.07, "asymmetry": 0.12, "isotope": "137Ba", "quadrupole_coupling_size_MHz": 11.8, "highest_NQR_line_MHz": 5.93}, "Ba2": {"Vzz_1e21_V_per_m2": -5.34, "asymmetry": 0.3, "isotope": "137Ba", "quadrupole_coupling_size_MHz": 30.5, "highest_NQR_line_MHz": 15.5}, "Fe": {"Vzz_1e21_V_per_m2": 3.59, "asymmetry": 0.25}, "S1": {"Vzz_1e21_V_per_m2": 3.4, "asymmetry": 0.39, "Vzz_axis": "along a (towards a neighbouring Fe)", "isotope": "33S", "quadrupole_coupling_size_MHz": 5.7, "highest_NQR_line_MHz": 2.92}, "S2": {"Vzz_1e21_V_per_m2": 5.94, "asymmetry": 0.26, "Vzz_axis": "towards a neighbouring S", "isotope": "33S", "quadrupole_coupling_size_MHz": 9.97, "highest_NQR_line_MHz": 5.04}, "S3": {"Vzz_1e21_V_per_m2": 9.01, "asymmetry": 0.28, "Vzz_axis": "at 15° to its shortest bond (to Fe)", "isotope": "33S", "quadrupole_coupling_size_MHz": 15.1, "highest_NQR_line_MHz": 7.66}, "S4": {"Vzz_1e21_V_per_m2": 3.81, "asymmetry": 0.28, "Vzz_axis": "at 34° to its shortest bond (to Fe)", "isotope": "33S", "quadrupole_coupling_size_MHz": 6.39, "highest_NQR_line_MHz": 3.24}}}, "ground_state": {"method": "r²SCAN+rVV10", "program": "dft", "energy_above_hull_meV_per_atom": 16, "magnetic_order": "ferromagnetic"}, "notes_on_the_results": {"notes": ["By Löwdin's projections, S2's p orbital along the axis of Vzz holds 1.47 electrons, and the two across it 1.64 each on average; S3's p orbital along the axis of Vzz holds 1.40 electrons, and the two across it 1.63 each on average; S4's p orbital along the axis of Vzz holds 1.52 electrons, and the two across it 1.62 each on average. These counts move charge from anions to cations, so they compare only between sites with like neighbours, and to about 0.03 electron. In our tests such counts followed large changes of a gradient, but not always those of about 10%.", "At Ba1, Ba2 and Fe, a coarser mesh of k-points may change the gradient by up to a quarter, or by 0.04 × 10²¹ V/m² where it is small.", "The remaining notes are on the crystal's structure and ground state.", "Learned potentials relaxed some other structures of this formula and put them higher, and DFT didn't calculate them, so one may still be lower.", "The ground state's Fermi level lies about 0.5 eV below a gap of about 0.6 eV, with 4 holes between them for every 36 atoms."]}, "run_times": {"this_property": ["r²SCAN+rVV10 single point with electric field gradients, 2 runs (36 atoms, spin-polarised): 94 s (72 k-points) and 2.3 min (120 k-points) on 16 vCPUs (AMD EPYC).", "r²SCAN+rVV10 single point (36 atoms, 96 k-points, spin-polarised): 2.6 min on 16 vCPUs (AMD EPYC).", "Together these used 1.7 vCPU-hours."]}}